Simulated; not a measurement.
{"formula": "Sr2La4As3N2", "space_group": "I4/mmm", "property": "optical response and colour of a metal", "method": {"name": "r²SCAN+rVV10", "program": "dft", "known_error": "In our tests on 21 metals, its reflectance near 633 nm missed the measured one by 4 percentage points in the median, but by 19 to 28 in copper, TiN and AuAl₂, and in an earlier test by 38 in VN."}, "notes": ["The spectrum is that of independent particles, without local fields or spin–orbit coupling. The free electrons' damping isn't calculated, but taken as 0.1 eV. The transitions between bands are smeared by 0.1 eV, and their lifetimes, which would smooth peaks and dips, are left out.", "A reflectance is a flat surface's at normal incidence, and the colour is that of its mirror reflection in daylight. They and ε are means over polarisations. The film is free-standing and has that mean ε, and the sunlight is AM1.5G. The sphere is far smaller than the wavelength, and a value for a range is a mean over photon energy.", "r²SCAN+rVV10 misplaces the f levels of La, so the transitions from or to them are unreliable.", "The lowest plasmon is taken as the first energy at which ε₁ rises through zero with an ε₂ under 2, or under 5 if that zero is sharp. The strongest peak of energy loss can lie far higher."], "values": {"unscreened_plasma_energy_of_free_electrons_eV": 1.98, "least_unscreened_plasma_energy_over_polarisations_eV": 0.37, "polarisation_of_plasmon_and_onset": "across c", "lowest_plasmon_eV": 0.8, "interband_onset_eV": null, "width_of_clear_window_above_plasmon_eV": 0.64, "reflectance_percent": {"450 nm": 35, "550 nm": 29, "633 nm": 31, "650 nm": 31}, "permittivity_at_633_nm": {"ε1": 9.3, "ε2": 5.8}, "interband_ε2": {"0.5 eV": 2.8, "0.75 eV": 1.0, "1 eV": 0.37, "1.25 eV": 0.25, "1.5 eV": 2.4, "2 eV": 5.6, "3 eV": 9.9, "5 eV": 8.3}, "colour_CIELAB": {"L*": 61, "a*": 4, "b*": -7, "C*": 8}, "sunlight_absorbed_by_an_opaque_piece_percent": 69, "daylight_through_a_10_nm_film_percent": 55, "width_of_hyperbolic_range_eV": 0.44, "absorption_of_a_small_sphere_in_water_um2_per_um3": {"400 to 700 nm": 6.7, "700 to 1350 nm": 1.6}, "mean_interband_ε2_from_800_to_2500_nm": 1.0}, "structure": {"cell": {"a": 4.864, "c": 24.868}, "sites": [["Sr", "4e", 0, 0, 0.2995], ["La", "8g", 0, 0.5, 0.0834], ["As", "2a", 0, 0, 0], ["As", "4e", 0, 0, 0.172], ["N", "4e", 0, 0, 0.4007]], "relaxed_in": "r²SCAN+rVV10", "starting_structure": "a calculated one from the Alexandria database"}, "ground_state": {"method": "r²SCAN+rVV10", "program": "dft", "energy_above_hull_meV_per_atom": 70, "magnetic_order": "none"}, "notes_on_the_results": {"notes": ["The free electrons' plasma energy is 1.98 eV (2.4 across c and 0.4 along c). The plasmon is given for light polarised across c, where the crystal conducts best. With the transitions between bands, the lowest plasmon lies at 0.80 eV, where that polarisation's ε₁ rises through zero and ε₂, with the free electrons' part, is 1.4. By axis, the lowest plasmons are: 0.80 eV across c and none under 8 eV (a zero at 6.61 eV is too damped) along c.", "Up to 8 eV, the mean ε₂ of the transitions between bands has local peaks of 5.7 at 1.9 eV and 13 at 3.4 eV. For light polarised across c, the ε₂ of the transitions between bands is already over 1 at 0.3 eV, the lowest energy that is looked at, so no onset is given. But it falls under 1 higher up. Counting only energies below 5 eV, it stays there longest from 0.61 eV, and that stretch ends at 1.44 eV. It stays under 1 from the plasmon up to 1.44 eV, which is a clear window of 0.64 eV.", "Between 0.5 and 5 eV, a small sphere of it in water absorbs with its most prominent peak at 0.71 eV, where its cross-section for each volume is 24 μm² per μm³ and ε is −3.1 + 2.1i for the polarisation that absorbs most. By 5 eV that cross-section has risen further, to 47. The sphere's plasmon needs ε₁ near −3.5 and a small ε₂.", "From 0.3 eV, the lowest energy that is looked at, to 0.74 eV the crystal is hyperbolic: ε₁ is negative for one polarisation and positive for another, and in both larger in size than ε₂. The loss matters least at 0.56 eV, where ε is −11 + 4.6i across c and 10 + 3.5i along c. Its upper end is set by the negative ε₁, and just beyond it ε is −1.7 + 1.7i across c."]}, "run_times": {"this_property": ["r²SCAN+rVV10 single point with independent-particle optics (11 atoms, 243 k-points, 201 bands, k·p interpolation between the k-points): 2.0 min on 4 vCPUs (AMD EPYC)."]}}